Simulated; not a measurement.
{"formula": "AgBi(CO3)2", "space_group": "C2/c", "property": "lattice thermal conductivity", "of": {"temperature_K": 600}, "method": {"name": "the phonons' Boltzmann equation by relaxation times, with three-phonon and isotope scattering, and wave-like tunnelling between branches, on forces from r²SCAN", "program": "The DFT code and phono3py 4.13, with our own scripts for the force constants", "known_error": "In our tests near 300 K, some in PBEsol, crystals that were too anharmonic for this method or had imaginary modes came out at 0.3 to 4 times the measured value."}, "notes": ["The crystal is taken as perfectly ordered, and any mixing of its elements on one kind of site, as in a solid solution, would usually lower the conductivity, and greatly if their masses differ widely.", "Wavevectors q are in the reciprocal axes of the conventional cell.", "The vibrations are calculated without spin–orbit coupling, which can shift them with such heavy atoms.", "The remaining notes are on the crystal's structure and ground state.", "r²SCAN puts Cu's and Ag's filled d levels too high, so such a compound's gap is typically 0.8 to 1.5 eV too narrow, and can close.", "With spin–orbit coupling a gap in r²SCAN is usually too narrow, so it needn't be nearer the real one than the gap without."], "caution": "Some of these results are doubtful; see the notes after them.", "structure": {"cell": {"a": 10.017, "b": 8.238, "c": 7.559, "beta": 122.5}, "sites": [["Ag", "4e", 0, 0.0605, 0.25], ["Bi", "4e", 0, 0.5843, 0.25], ["C", "8f", 0.2393, 0.3708, 0.289], ["O", "8f", 0.0929, 0.3746, 0.1272], ["O", "8f", 0.1514, 0.1951, 0.7188], ["O", "8f", 0.239, 0.0546, 0.5467]], "relaxed_in": "r²SCAN", "starting_structure": "a calculated one from the Alexandria database"}, "values": {"conductivity_W_per_m_K": null}, "ground_state": {"method": "r²SCAN", "program": "dft", "energy_above_hull_meV_per_atom": 34, "magnetic_order": "none"}, "notes_on_the_results": {"notes": ["The conductivity isn't settled, since the fitted force constants give imaginary phonons, among them a long sound wave of 7i cm⁻¹ at q = (0, 1/5, 0) (in the Brillouin zone of C2/c), with 44% of its kinetic energy on Bi, 26% on Ag and 24% on O, which may be the fit's error or a real instability.", "With the imaginary modes simply left out, phono3py gives 0.82 W/(m K) at 600 K, as a mean over directions, with principal values from 0.57 to 1.1. That is by relaxation times and tunnelling, and without four-phonon scattering. It may be far off, and counts as no value. In our test in DFT, five real crystals with modes of up to 110i cm⁻¹ came out at 0.3 to 1.9 times their measured conductivities.", "Its harmonic spectrum, by frozen waves, leaves it unsettled whether any mode is imaginary. The lowest came out at 5i cm⁻¹ at q = (0, 0, 1/4)."]}, "run_times": {"this_property": ["Drawing of randomly displaced supercells: 2 s on 4 vCPUs (AMD EPYC).", "r²SCAN single point, 56 runs: from 5 s (100 atoms, 2 k-points) to 22 s (100 atoms, 9 k-points) on 16 vCPUs (AMD EPYC), summing to 11 min.", "r²SCAN single point, 18 runs: from 18 s (60 atoms, 4 k-points) to 27 s (80 atoms, 2 k-points) on 4 vCPUs (AMD EPYC), summing to 6.9 min.", "r²SCAN DFPT permittivity and Born charges with their ground state (20 atoms, 36 k-points, further k-points of its own for the field's response): 18 s on 16 vCPUs (AMD EPYC).", "phono3py, harmonic phonons, after a fit of force constants to given forces (20 atoms, 350 q-points): 2.2 min on 16 vCPUs (AMD EPYC).", "phono3py, phonon Boltzmann transport by relaxation times with three-phonon scattering, after a fit of force constants to given forces (20 atoms, 350 q-points): 7.1 min on 16 vCPUs (AMD EPYC).", "Together these used 5.9 vCPU-hours."]}}